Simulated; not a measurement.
{"material": "amorphous Si₅₅C₄₅ at 2.476 g/cm³", "family": "covalent amorphous films", "design": {"base": "Si", "second": "C", "second_percent": 45, "third": null, "third_percent": 0, "fourth": null, "fourth_percent": 0, "packing": 97}, "nominal_atomic_percent": {"C": 45.0, "Si": 55.0}, "method": "One cell of this glass, which learned potentials quenched from the melt and DFT then relaxed. One cell's values scatter about the glass's. Springs hindered gas molecules from forming while it was hot, and where there is Si they also hinder any O from bonding to C or H. The density is an input. So fast a quench leaves far more dangling bonds than a real film has, and the composition may really crystallise or unmix. VASP then calculated the cells in r²SCAN+rVV10 at one k-point, without spin. A cell counts as relaxed if no force is over 0.15 eV/Å. A learned potential proposes how the ions follow a strain or a field, and directions in which it slides are pinned. That can leave one cell's modulus a fifth too high. The moduli are Voigt's averages, an upper bound. Neighbours are counted within 0.4 Å of the sum of their covalent radii but not across four-membered rings, and their means are over the atoms other than hydrogen. The mean bond length averages each kind of bond's median, and leaves out bonds to hydrogen. The formation energy is from the elements' crystals and molecules, whose runs had their own cutoff and k-meshes, with no correction. The electrons' responses are plain r²SCAN's. The spectrum is of independent electrons on a finer mesh, with the empty bands raised by HSE06's shift. The index is at 633 nm, from ε∞ in a finite field, with that spectrum's dispersion. A defect's absorption can pull a cell's index below √ε∞.", "check_against_measurements": {"summary": "Against measurements on deposited films, at their measured densities, this method's mean error, and its root-mean-square error in a change, were: Young's modulus 15% high and 31% (9 cases, and 4 with no value); index 31% high and 76% (10 cases, and 7 with no value); dielectric constant κ 4% low and 23% (13 cases, and 1 with no value). Over amorphous materials of all sorts, they were 1% high and 2% for 50 bond lengths, and 1% high and 13% for 53 coordination numbers. The index did no better than predicting no change. No formation energy or thermal conductivity was compared.", "properties": {"Young's modulus": {"bar": "missed, with an error in a change of 31%, against a bar of 22% and 143% for predicting no change", "least_change_taken_as_resolved": "37%"}, "dielectric constant κ": {"bar": "missed, with an error in a change of 23%, against a bar of 15% and 40% for predicting no change", "least_change_taken_as_resolved": "27%"}, "mean bond length": {"bar": "missed, with an error in a change of 2.7% among films, against a bar of 2% and 22% for predicting no change", "least_change_taken_as_resolved": "4%"}, "mean coordination number": {"bar": "missed, with an error in a change of 13% (15% among films), against a bar of 10% and 69% for predicting no change", "least_change_taken_as_resolved": "17%"}}, "failed": {"refractive index": "an error in a change of 76%, against a bar of 3.5% and 18% for predicting no change"}}, "atoms_in_the_cell": {"C": 45, "Si": 55}, "density_g_per_cm3": 2.476, "youngs_modulus_gpa": 207.938, "mean_coordination": 3.88, "mean_bond_length_angstrom": 1.985, "formation_energy_ev_per_atom": 0.278, "pressure_gpa": -13.013, "bulk_modulus_gpa": 89.982, "shear_modulus_gpa": 93.258, "failures": [], "structure_from_the_learned_potential": {"cubic_cell_side_angstrom": 11.183, "positions_angstrom": {"C": [[0.618, 6.086, 2.393], [10.281, 1.192, 7.082], [1.394, 8.474, 4.079], [8.238, 10.418, 8.239], [6.115, 0.888, 2.929], [0.309, 6.929, 10.512], [4.283, 9.239, 7.942], [6.806, 7.268, 3.742], [2.039, 10.548, 5.918], [9.704, 8.842, 5.319], [3.284, 5.032, 0.696], [10.919, 10.223, 9.857], [4.116, 2.295, 1.913], [4.398, 8.744, 4.971], [5.875, 0.11, 5.959], [5.786, 6.006, 0.658], [10.649, 3.977, 0.252], [7.931, 10.152, 3.579], [7.885, 5.499, 5.801], [6.269, 6.445, 8.177], [8.48, 5.847, 10.573], [10.549, 1.067, 1.161], [3.276, 10.861, 10.959], [5.482, 9.121, 1.748], [2.929, 10.537, 2.862], [1.167, 8.157, 7.555], [10.927, 6.027, 5.586], [11.082, 0.223, 3.994], [3.531, 6.659, 9.476], [2.451, 0.183, 8.421], [5.813, 0.402, 9.069], [9.403, 1.82, 9.687], [5.864, 4.289, 3.35], [3.876, 6.653, 3.383], [2.509, 8.06, 1.151], [6.555, 8.405, 10.05], [7.003, 8.554, 6.271], [5.748, 3.943, 9.868], [7.632, 3.159, 1.067], [7.973, 10.93, 0.32], [8.875, 5.5, 2.642], [9.309, 7.549, 8.123], [10.662, 3.462, 3.028], [10.696, 9.372, 1.936], [10.347, 4.648, 8.159]], "Si": [[11.056, 8.22, 9.06], [10.296, 5.318, 10.127], [10.563, 5.363, 3.682], [6.044, 2.698, 2.284], [1.445, 0.223, 10.016], [0.726, 4.979, 6.942], [2.382, 9.642, 7.488], [0.999, 10.056, 2.946], [10.795, 1.633, 2.817], [9.844, 2.799, 8.116], [2.455, 6.649, 7.681], [4.514, 1.443, 5.477], [4.646, 5.45, 2.151], [5.026, 7.752, 8.92], [9.498, 5.937, 6.87], [6.182, 4.615, 8.244], [10.916, 7.489, 1.202], [2.545, 1.052, 6.707], [7.301, 3.817, 6.369], [9.781, 9.977, 3.758], [8.627, 8.957, 7.063], [4.508, 5.315, 10.549], [6.87, 10.542, 1.998], [5.333, 3.688, 5.124], [2.739, 3.331, 1.107], [9.776, 0.181, 8.718], [4.112, 0.906, 3.173], [0.669, 4.264, 1.698], [7.047, 4.703, 11.163], [10.022, 10.566, 0.56], [6.478, 6.734, 6.306], [5.772, 1.982, 10.142], [2.814, 9.58, 4.543], [7.78, 7.075, 9.256], [2.129, 7.228, 2.789], [7.807, 8.54, 4.578], [3.528, 9.601, 1.263], [7.384, 5.56, 3.8], [5.375, 9.51, 6.32], [8.472, 1.715, 6.282], [4.102, 10.778, 9.14], [3.856, 1.477, 0.189], [6.904, 0.447, 7.521], [8.659, 6.821, 1.172], [0.473, 0.598, 5.776], [7.912, 1.682, 11.017], [6.452, 7.801, 0.7], [7.138, 10.217, 9.848], [4.186, 6.824, 5.405], [0.225, 7.915, 5.544], [5.196, 8.065, 3.365], [10.875, 2.12, 10.89], [9.27, 3.882, 1.73], [2.31, 6.819, 11.017], [7.076, 0.397, 4.497]]}}, "structure_relaxed_by_dft": {"cubic_cell_side_angstrom": 11.183, "positions_angstrom": {"C": [[0.635, 6.074, 2.404], [10.291, 1.181, 7.086], [1.396, 8.478, 4.062], [8.229, 10.412, 8.251], [6.133, 0.888, 2.934], [0.315, 6.915, 10.51], [4.283, 9.223, 7.934], [6.801, 7.265, 3.753], [2.031, 10.528, 5.912], [9.704, 8.849, 5.334], [3.253, 5.074, 0.677], [10.908, 10.208, 9.847], [4.151, 2.335, 1.921], [4.396, 8.751, 4.961], [5.873, 0.103, 5.958], [5.789, 5.981, 0.665], [10.648, 3.971, 0.249], [7.94, 10.141, 3.569], [7.873, 5.486, 5.791], [6.264, 6.435, 8.156], [8.472, 5.842, 10.566], [10.522, 1.068, 1.145], [3.251, 10.855, 10.955], [5.477, 9.126, 1.735], [2.94, 10.553, 2.849], [1.154, 8.123, 7.54], [10.927, 6.042, 5.584], [11.088, 0.213, 3.982], [3.54, 6.646, 9.467], [2.444, 0.173, 8.417], [5.804, 0.386, 9.077], [9.37, 1.842, 9.66], [5.889, 4.281, 3.396], [3.876, 6.637, 3.408], [2.479, 8.067, 1.149], [6.551, 8.393, 10.051], [7.0, 8.565, 6.27], [5.725, 3.919, 9.869], [7.635, 3.158, 1.069], [7.972, 10.925, 0.315], [8.88, 5.506, 2.643], [9.292, 7.544, 8.117], [10.667, 3.456, 3.024], [10.691, 9.368, 1.945], [10.372, 4.669, 8.131]], "Si": [[11.04, 8.209, 9.065], [10.299, 5.34, 10.159], [10.562, 5.354, 3.668], [6.061, 2.707, 2.313], [1.422, 0.183, 10.006], [0.672, 5.275, 7.062], [2.386, 9.624, 7.476], [1.012, 10.057, 2.923], [10.781, 1.614, 2.8], [9.884, 2.793, 8.098], [2.563, 6.68, 7.656], [4.52, 1.439, 5.487], [4.644, 5.444, 2.167], [5.046, 7.747, 8.923], [9.43, 5.976, 6.845], [6.228, 4.611, 8.269], [10.958, 7.502, 1.203], [2.549, 1.024, 6.704], [7.319, 3.791, 6.41], [9.788, 9.969, 3.759], [8.614, 8.966, 7.073], [4.508, 5.314, 10.549], [6.874, 10.534, 1.991], [5.273, 3.713, 5.214], [2.761, 3.342, 1.107], [9.763, 0.183, 8.722], [4.135, 0.913, 3.166], [0.679, 4.26, 1.69], [7.051, 4.693, 11.159], [9.996, 10.562, 0.562], [6.462, 6.749, 6.274], [5.76, 1.961, 10.149], [2.821, 9.585, 4.524], [7.765, 7.073, 9.245], [2.139, 7.228, 2.789], [7.806, 8.536, 4.584], [3.528, 9.595, 1.257], [7.382, 5.557, 3.805], [5.372, 9.512, 6.311], [8.48, 1.685, 6.278], [4.096, 10.764, 9.136], [3.831, 1.481, 0.188], [6.904, 0.444, 7.525], [8.679, 6.822, 1.176], [0.48, 0.569, 5.768], [7.914, 1.679, 11.026], [6.458, 7.784, 0.702], [7.134, 10.206, 9.851], [4.196, 6.852, 5.404], [0.237, 7.946, 5.532], [5.204, 8.072, 3.356], [10.866, 2.124, 10.877], [9.269, 3.885, 1.735], [2.31, 6.784, 11.027], [7.081, 0.37, 4.494]]}}, "run_times": ["melt and quenches on learned NEPs in LAMMPS, and an anneal on PET-MAD-S 1.6, 6 runs (100 atoms): 4,884 to 5,902 s each on 4 vCPUs (AMD EPYC).", "r²SCAN+rVV10 relaxation in VASP, 6 runs (100 atoms): 329 to 1,102 s each on 16 vCPUs (AMD EPYC, Intel Xeon).", "r²SCAN response to a field in VASP, 4 runs (100 atoms): 615 to 1,124 s each on 16 vCPUs (AMD EPYC, Intel Xeon).", "r²SCAN+rVV10 force constants in VASP, 4 runs (100 atoms): 404 to 702 s each on 16 vCPUs (AMD EPYC, Intel Xeon).", "r²SCAN+rVV10 elastic constants in VASP, 6 runs (100 atoms): 707 to 1,191 s each on 16 vCPUs (AMD EPYC, Intel Xeon).", "HSE06 levels in VASP, 4 runs (100 atoms): 81 to 116 s each on 16 vCPUs (AMD EPYC, Intel Xeon).", "r²SCAN optical spectrum in VASP, 4 runs (100 atoms): 335 to 564 s each on 16 vCPUs (AMD EPYC, Intel Xeon)."]}